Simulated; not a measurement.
{"formula": "Ca2Pt3O8", "space_group": "R-3m", "property": "lattice thermal conductivity", "of": {"temperature_K": 300}, "method": {"name": "the phonons' Boltzmann equation with three-phonon, four-phonon and isotope scattering, and wave-like tunnelling between branches, on forces from r²SCAN", "program": "The DFT code, phono3py 4.13 and FourPhonon 1.3, with our own scripts for the force constants", "known_error": "In our test of r²SCAN near 300 K on 44 crystals that are bonded in three dimensions, it lay typically 13% above single crystals' measured values and 50% above polycrystals', and one in ten was off by a factor of 2."}, "notes": ["The crystal is taken as perfectly ordered, and any mixing of its elements on one kind of site, as in a solid solution, would usually lower the conductivity, and greatly if their masses differ widely.", "The conductivity is a mean over directions, for the perfect lattice as it is at 0 K, whether or not that survives to this temperature.", "The force constants were fitted to the forces in 88 randomly displaced supercells, with Born charges found by perturbation theory with r²SCAN.", "The strongest bonds set the cubic forces' share, which says little of a loosely held atom.", "The carriers' medians are weighted by the heat that each mode carries, and that of the free path needn't be the product of the other two. These medians follow whichever modes still carry the heat, so more scattering can raise them.", "The carriers' speed along a direction is only its part that way, and the figures that name no direction are of the mean.", "Branches are counted from the lowest at each wavevector.", "The phonons' mesh has 729 wavevectors, and a listed mode's share of the heat is that of all its equivalent wavevectors together. The modes nearest Γ also stand for the longer waves that the mesh misses, so their shares, and those of the lowest frequencies, depend on the mesh.", "Tunnelling between branches is in the conductivity, and is left out of the shares of the heat and of the medians.", "The grains' walls are taken to scatter every phonon. The values by axis within one grain have the bulk crystal's tunnelling.", "An element's sites are numbered in the order in which the structure lists them.", "Wavevectors q are in the reciprocal axes of the conventional cell.", "The values leave out spin–orbit coupling.", "The remaining notes are on the crystal's structure and ground state.", "In our tests on compounds of Rh, Ir, Pd, Pt or Au with oxygen or a halogen, the gap in r²SCAN was typically 30 to 50% narrower than HSE06's, which may itself be too wide."], "caution": "The crystal's structure or ground state is in some doubt; see the notes after the results.", "structure": {"cell": {"a": 6.223, "c": 15.366}, "sites": [["Ca", "6c", 0, 0, 0.3548], ["Pt", "9d", 0.5, 0, 0.5], ["O", "6c", 0, 0, 0.1045], ["O", "18h", 0.149, 0.851, 0.2377]], "relaxed_in": "r²SCAN", "starting_structure": "a measured one from the Crystallography Open Database"}, "values": {"conductivity_W_per_m_K": 27, "conductivity_by_axis_W_per_m_K": {"a": 32, "b": 32, "c": 16}, "isotopically_pure_conductivity_W_per_m_K": 27, "conductivity_in_100_nm_grains_W_per_m_K": 12, "conductivity_by_axis_within_one_100_nm_grain_W_per_m_K": {"a": 15, "b": 15, "c": 6.3}, "frequency_below_which_heat_is_carried_in_100_nm_grains_cm-1": {"50%": 92, "90%": 221}, "percent_of_heat_by_the_lowest_three_branches_in_100_nm_grains": 61, "lattice_thermal_diffusivity_mm2_per_s": 12, "isochoric_heat_capacity_MJ_per_m3_K": 2.33, "heat_carriers": {"median_free_path_nm": 120, "median_speed_km_per_s": 2.8, "median_lifetime_ps": 38, "percent_of_heat_capacity_that_carries_half_the_heat": 1.5}, "heat_carriers_along_the_best_direction": {"median_speed_km_per_s": 2.3, "median_lifetime_ps": 35, "percent_of_heat_capacity_that_carries_half_the_heat": 1.1}, "heat_carriers_along_the_worst_direction": {"median_speed_km_per_s": 2.0, "median_lifetime_ps": 69, "percent_of_heat_capacity_that_carries_half_the_heat": 0.41}, "frequency_below_which_heat_is_carried_cm-1": {"50%": 66, "90%": 162}, "percent_of_heat_by_frequency_cm-1": {"0 to 25": 7, "25 to 50": 31, "50 to 75": 21, "75 to 100": 16, "100 to 125": 7, "125 to 150": 6, "150 to 175": 5, "175 to 200": 1, "200 to 225": 2, "over 225": 4}, "percent_of_heat_by_branch": {"1": 20, "2": 31, "3": 28, "4": 4, "5": 3, "6": 4, "7 to 39": 11}, "modes_that_carry_the_most_heat": [{"branch": 3, "at": "q = (1/9, 0, 0)", "equivalent_wavevectors": 6, "frequency_cm-1": 39, "speed_km_per_s": 5.6, "lifetime_ps": 170, "percent_of_heat": 7.0}, {"branch": 2, "at": "q = (1/9, 0, 0)", "equivalent_wavevectors": 6, "frequency_cm-1": 20, "speed_km_per_s": 2.9, "lifetime_ps": 320, "percent_of_heat": 3.5}, {"branch": 2, "at": "q = (0, 1/9, 1/3)", "equivalent_wavevectors": 6, "frequency_cm-1": 27, "speed_km_per_s": 2.8, "lifetime_ps": 270, "percent_of_heat": 2.5}, {"branch": 2, "at": "q = (1/9, 0, 1/3)", "equivalent_wavevectors": 6, "frequency_cm-1": 28, "speed_km_per_s": 2.8, "lifetime_ps": 260, "percent_of_heat": 2.3}, {"branch": 3, "at": "q = (1/9, 1/9, 0)", "equivalent_wavevectors": 6, "frequency_cm-1": 66, "speed_km_per_s": 5.3, "lifetime_ps": 74, "percent_of_heat": 2.1}, {"branch": 3, "at": "q = (1/9, 0, 1/3)", "equivalent_wavevectors": 6, "frequency_cm-1": 46, "speed_km_per_s": 4.6, "lifetime_ps": 74, "percent_of_heat": 1.8}, {"branch": 3, "at": "q = (1/9, 1/9, 1/3)", "equivalent_wavevectors": 12, "frequency_cm-1": 70, "speed_km_per_s": 4.9, "lifetime_ps": 38, "percent_of_heat": 1.8}, {"branch": 3, "at": "q = (0, 1/9, 1/3)", "equivalent_wavevectors": 6, "frequency_cm-1": 48, "speed_km_per_s": 4.9, "lifetime_ps": 63, "percent_of_heat": 1.8}], "heat_capacity_weighted_anharmonic_linewidth_percent_of_frequency": 0.66, "cubic_forces_at_classical_thermal_displacements_percent_of_harmonic": 13, "four_phonon_percent_of_heat_carrying_phonons_scattering": 3, "tunnelling_percent_of_conductivity": 1}, "ground_state": {"method": "r²SCAN", "program": "dft", "energy_above_hull_meV_per_atom": 0, "magnetic_order": "none"}, "notes_on_the_results": {"notes": ["The conductivity would be 3% higher without four-phonon scattering, and unchanged in the relaxation-time approximation.", "Our own correction for the longest sound waves, which phono3py's mesh samples poorly, gives 11% of the conductivity.", "By the fitted force constants, the lowest optical mode at Γ is 131 cm⁻¹, moving the atoms mostly perpendicular to c, with 88% of its kinetic energy on Pt and 12% on O (12% on O2); and the lowest mode of the waves that double the cell, at q = (0, 0, 3/2), is 54 cm⁻¹, moving the atoms mostly perpendicular to c, with 84% of its kinetic energy on Pt and 15% on O (10% on O2).", "A separate calculation of its harmonic spectrum, by frozen waves, found no imaginary mode at its own wavevectors.", "The remaining notes are on the crystal's structure and ground state.", "Learned potentials relaxed some other structures of this formula and put them higher, and DFT didn't calculate them, so one may still be lower."]}, "run_times": {"this_property": ["Drawing of randomly displaced supercells: 2 s on 4 vCPUs (AMD EPYC).", "r²SCAN single point, 80 runs: from 9 s (52 atoms, 9 k-points) to 43 s (65 atoms, 3×3×3 k-mesh) on 16 vCPUs (AMD EPYC), summing to 20 min.", "r²SCAN single point, 12 runs (39 atoms, 12 k-points): 23 to 71 s each on 4 vCPUs, summing to 6.0 min.", "r²SCAN DFPT permittivity and Born charges with their ground state (13 atoms, 108 k-points, further k-points of its own for the field's response): 18 s on 16 vCPUs (AMD EPYC).", "phono3py and FourPhonon, phonon Boltzmann transport with three-phonon scattering and randomly sampled four-phonon processes, after a fit of force constants to given forces (13 atoms, 729 three-phonon q-points): 4.0 min on 16 vCPUs (Intel Xeon).", "Together these used 7.0 vCPU-hours."]}}